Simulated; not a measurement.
{"formula": "Ca2Sc4Bi3O2", "space_group": "I4/mmm", "property": "magnetic ground state among collinear orders", "method": {"name": "r²SCAN", "program": "dft", "known_error": "On metals with no moment on V to Ni or in an f shell in our tests, it told rightly whether a magnet has a net moment or is an antiferromagnet in 4 of 7, gave moments to 7 of 18 that have no magnetic order, and made weak magnets' moments several times too large. Its competing phases and elements may have used any of our builds. Put on one zero, their energies agreed within 0.13 meV per atom in nine of ten, but about one magnetic run in fifty ended in another state."}, "notes": ["The moments are spins alone, and a site's is that within a sphere whose radius is about 0.4 of its atom's shortest bond.", "The values with spin–orbit coupling rest on a further run, with no atom moved and the spins started along c. All the others leave it out."], "caution": "Some of these results are doubtful; see the notes after them.", "values": {"magnetic_order": "antiferromagnetic", "kind_of_order_is_decided_in_this_method": true, "net_moment_μB_per_formula_unit": 0.0, "site_moments_μB": {"Sc": [0.21, -0.21]}, "with_spin_orbit": {"sizes_of_spin_moments_μB": {"Sc": 0.21}}, "without_it_on_the_same_k_points": {"sizes_of_spin_moments_μB": {"Sc": 0.2}}, "list_of_orders": [{"order": "the ground state's order (spins opposed in all of the Sc–Sc pairs at 4.12 Å and all at 8.34 Å)", "energy_meV_per_magnetic_atom": -5.1}, {"order": "spins opposed in all of the Sc–Sc pairs at 4.12 Å and none at 8.34 Å", "energy_meV_per_magnetic_atom": -5.1}, {"order": "spins opposed in none of the Sc–Sc pairs at 4.12 Å and all at 8.34 Å", "energy_meV_per_magnetic_atom": -0.2}, {"order": "parallel spins (0.1 μB on Sc)", "energy_meV_per_magnetic_atom": 0}]}, "structure": {"cell": {"a": 4.429, "c": 24.913}, "sites": [["Ca", "4e", 0, 0, 0.308], ["Sc", "8g", 0, 0.5, 0.0827], ["Bi", "2a", 0, 0, 0], ["Bi", "4e", 0, 0, 0.1736], ["O", "4e", 0, 0, 0.4077]], "relaxed_in": "r²SCAN", "starting_structure": "a calculated one from the Alexandria database"}, "ground_state": {"method": "r²SCAN", "program": "dft", "energy_above_hull_meV_per_atom": 59}, "notes_on_the_results": {"notes": ["By their coarse meshes of k-points, the list's energies can be several meV off.", "Spins are parallel out to 3.13 Å, and opposed in all of the Sc–Sc pairs at 4.12 Å and in none at 4.43 Å. The spins form alternating (001) layers, 4.1 to 8.3 Å apart. The pairs that O bridges at over 140° are Sc–O–Sc at 4.43 Å (168°), all parallel. Only some starts reach its moments, and DFT often gives such a metal moments that the real one lacks, so this one's may not be real.", "This is the lowest state found from 14 collinear starts. The list's distances and energies, per Sc, are from rougher runs with fewer k-points, on the structure relaxed from parallel spins. With the full k-points, and relaxed only where that promised a gain, this state lies 4.7 meV per Sc below parallel spins. Relaxing this order promised next to no gain, so its structure is the one to which the parallel start relaxed. The list leaves out the state without moments, which lies at +0.4."]}}